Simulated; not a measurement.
{"formula": "Zr8C5N3", "space_group": "R-3m", "property": "surface energy and work function", "of": {"face": "(0 0 0 1)", "terminations": ["half a plane of Zr, with 4 C at 1.34 Å beneath it as cut", "half a plane of Zr, with CN3 at 1.35 Å beneath it as cut"]}, "method": {"name": "r²SCAN on a slab", "program": "dft", "known_error": "In our r²SCAN tests, work functions were 0.2 eV too low on average and up to 0.7 (37 faces of 16 crystals), and five elements' mean surface energies within 21% of measurement; compounds' are untested."}, "notes": ["The surface stress is rough: in our test on one face of a metal, it went from 0.8 to 1.9 N/m with the mesh and the thickness.", "The cut leaves half of one plane on each side, and a face that ends in a whole plane can have very different values.", "The cut breaks 53.0 Zr–Zr (3.28 to 3.32 Å), 18.6 Zr–C (2.33 Å) and 13.3 Zr–N (2.34 Å) bonds per nm², for the two new faces together.", "The slab's two sides differ, so its energy and stress are their means, and any pair of numbers is in the order of the terminations.", "The slab is bare and stoichiometric. A learned potential (PET-OMat) chose its cut and starting positions, from which r²SCAN relaxed it, with its middle held. A reconstruction may have been missed, and no other thickness was tried."], "values": {"mean_surface_energy_J_per_m2": 3.59, "work_function_eV": [2.91, 3.53], "mean_tensile_surface_stress_averaged_over_directions_N_per_m": -0.2, "outer_atoms_move_out_from_slab_middle_A": [{"Zr": -0.23}, {"Zr": -0.28}]}, "structure": {"cell": {"a": 6.599, "c": 16.167}, "sites": [["Zr", "6c", 0, 0, 0.2489], ["Zr", "18h", 0.1663, 0.8337, 0.0837], ["C", "3a", 0, 0, 0], ["C", "3b", 0, 0, 0.5], ["C", "9d", 0.5, 0, 0.5], ["N", "9e", 0.5, 0, 0]], "relaxed_in": "r²SCAN", "starting_structure": "a guess, made by putting other elements into another crystal's structure, and relaxing or resizing it with learned potentials", "slab": {"atoms": 32, "thickness_A": 10.8, "surface_cell": {"a": 6.6, "b": 6.6, "gamma": 120.0}}}, "ground_state": {"method": "r²SCAN", "program": "dft", "energy_above_hull_meV_per_atom": 6, "magnetic_order": "none"}, "notes_on_the_results": {"notes": ["Another cut of this face gives 3.18 J/m², as the mean of its two sides."]}, "run_times": {"this_property": ["The learned potential PET-OMat, first guess at the structure, which DFT may not use (16 atoms): 9 s on 4 vCPUs (AMD EPYC).", "The learned potential PET-OMat, screening and relaxations of candidate slabs, 3 runs (at most 112 atoms): from 35 s (1 face) to 1.7 min (13 faces) on 16 vCPUs (AMD EPYC), summing to 3.0 min.", "r²SCAN relaxation in a fixed cell, 4 runs (36 k-points, cell with vacuum): from 36 s (32 atoms, 5 steps) to 51 s (48 atoms, 4 steps) on 16 vCPUs (AMD EPYC), summing to 2.8 min.", "r²SCAN single point, 7 runs: from 25 s (16 atoms, 1,053 k-points) to 59 s (48 atoms, 81 k-points, cell with vacuum) on 16 vCPUs (AMD EPYC), summing to 5.1 min.", "Together these used 2.9 vCPU-hours.", "These runs were for 4 cuts of its faces together."]}}